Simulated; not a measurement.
{"formula": "C11H5F4NO", "space_group": "P-1", "property": "effective masses", "method": {"name": "r²SCAN+rVV10 without spin–orbit coupling or phonons, as the bare bands' conductivity masses, averaged over each edge's carriers at 300 K", "program": "The DFT code and BoltzTraP2 26.3.1"}, "notes": ["A carrier's mass is the harmonic mean over directions.", "The distance to the next band is the least at one k-point, among the states within 0.1 eV of the edge.", "A density-of-states mass gives the effective density of states at 300 K, and can lie under the conductivity mass where a band isn't parabolic.", "Coordinates of k are in the reciprocal axes of the conventional cell.", "The remaining notes are on the crystal's structure and ground state.", "In a crystal of molecules, the gap in r²SCAN+rVV10 was typically 35 to 45% narrower than by G₀W₀ in our tests."], "structure": {"cell": {"a": 4.93, "b": 7.047, "c": 13.054, "alpha": 100.26, "beta": 96.89, "gamma": 99.53}, "sites": [["C", "2i", 0.0102, 0.2875, 0.0904], ["C", "2i", 0.0293, 0.1243, 0.1475], ["C", "2i", 0.0356, 0.8092, 0.2514], ["C", "2i", 0.0465, 0.6547, 0.3055], ["C", "2i", 0.1928, 0.191, 0.8249], ["C", "2i", 0.1965, 0.0364, 0.8749], ["C", "2i", 0.2555, 0.1287, 0.2219], ["C", "2i", 0.2631, 0.9727, 0.2756], ["C", "2i", 0.2714, 0.6546, 0.378], ["C", "2i", 0.4902, 0.9701, 0.3515], ["C", "2i", 0.4978, 0.8141, 0.4005], ["H", "2i", 0.2341, 0.5065, 0.0373], ["H", "2i", 0.373, 0.0371, 0.933], ["H", "2i", 0.3658, 0.3141, 0.8422], ["H", "2i", 0.4282, 0.2523, 0.2416], ["H", "2i", 0.4313, 0.3564, 0.0928], ["O", "2i", 0.2215, 0.686, 0.9478], ["N", "2i", 0.2474, 0.4033, 0.083], ["F", "2i", 0.1698, 0.4964, 0.7126], ["F", "2i", 0.2784, 0.5073, 0.428], ["F", "2i", 0.2832, 0.1901, 0.5301], ["F", "2i", 0.2947, 0.8787, 0.6242]], "relaxed_in": "r²SCAN+rVV10", "starting_structure": "a measured one from the Crystallography Open Database"}, "values": {"electron_mass_mₑ": 5.6, "electron_masses_by_direction_mₑ": {"at 7° from a": 2.7, "at 2° from c": 7.3, "at 3° from the normal to the ac plane": 34}, "electron_density_of_states_mass_mₑ": 6.4, "effective_density_of_conduction_states_at_300_K_per_cm3": 4e+20, "conduction_bottom_at": "Γ", "distance_to_the_next_conduction_band_eV": 0.14, "hole_mass_mₑ": 9.9, "hole_masses_by_direction_mₑ": {"at 6° from a": 4.8, "at 11° from the normal to the ac plane": 18, "at 15° from c": 26}, "hole_density_of_states_mass_mₑ": 7.6, "effective_density_of_valence_states_at_300_K_per_cm3": 5.3e+20, "valence_top_at": "zone-boundary point k = (0, 0.5, −0.5)", "distance_to_the_next_valence_band_eV": 0.01}, "ground_state": {"method": "r²SCAN+rVV10", "program": "dft", "energy_above_hull_meV_per_atom": 285, "magnetic_order": "none"}, "notes_on_the_results": {"on_the_method": {"known_error": "We have no test on crystals of molecules or on bands as narrow as its electrons' and holes', whose masses depend strongly on the functional, and whose real carriers often hop as small polarons."}}, "run_times": {"this_property": ["r²SCAN+rVV10 single point with band energies, 5 runs (44 atoms, 24 k-points): from 8 s (bands at 1 k-point) to 43 s (bands at 320 k-points) on 16 vCPUs (AMD EPYC), summing to 2.0 min.", "BoltzTraP2, band interpolation and Boltzmann transport (44 atoms, 4 bands, 284 irreducible k-points): 3 s on 4 vCPUs (Intel Xeon).", "Together these used 32 vCPU-minutes."]}}